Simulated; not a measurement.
{"formula": "AgCuCdSiS4", "space_group": "I-4", "property": "point defect", "of": {"defect": "Cd on Ag's site"}, "method": {"name": "HSE06 supercell at one k-point, with the atoms held where r²SCAN left them after a search in PBEsol, and corrected for its size", "program": "VASP 6.6.1, with our DFT code for the band gap and the permittivities, and pydefect 0.10.1 for the correction", "known_error": "This sort of defect wasn't checked systematically, but donors' levels deeper than 0.1 eV were 0.3 eV from measured ones on average, and anion vacancies' 0.5 eV."}, "notes": ["Charges from +1 to −1 were calculated, in a supercell of 48 atoms whose images lie 10.3 Å apart. There, at one mean-value k-point, away from Γ, VASP relaxed ten defect structures with PBEsol, and then, with r²SCAN, the best at each charge that the defect held. A relaxation stops, often at its first step in the second functional, once it is predicted to gain under 4 meV more in the first or 8 meV in the second, and that gain is counted. One that runs out of steps may have up to 50 meV left. The size correction (after Kumagai and Oba) uses a static permittivity of 8.5 to 9.9 by axis.", "Only the nearest neighbours are listed, so longer bonds may be left out.", "A shallow level's depth isn't the hybrid's own, since the model takes its mass and permittivity from the study in r²SCAN.", "The remaining notes are on the crystal's structure and ground state.", "r²SCAN puts Cu's and Ag's filled d levels too high, so such a compound's gap is typically 0.6 to 1.1 eV too narrow, and can close."], "structure": {"cell": {"a": 5.555, "c": 10.663}, "sites": [["Ag", "2a", 0, 0, 0], ["Cu", "2b", 0, 0, 0.5], ["Cd", "2c", 0, 0.5, 0.25], ["Si", "2d", 0, 0.5, 0.75], ["S", "8g", 0.1992, 0.2644, 0.6291]], "relaxed_in": "r²SCAN", "starting_structure": "a calculated one from the Open Quantum Materials Database"}, "values": {"host_band_gap_eV": 2.12, "stable_charges": [1, 0], "transition_levels": [{"charges": "+1/0", "above_valence_band_eV": 2.08, "below_conduction_band_eV": 0.03, "kind": "shallow donor"}]}, "ground_state": {"method": "r²SCAN", "program": "our DFT code", "energy_above_hull_meV_per_atom": 11, "magnetic_order": "none"}, "notes_on_the_results": {"notes": ["VASP then ran HSE06 on two of the defect's structures and on the perfect cell, with the atoms held. Those are the states that were stable in r²SCAN or might become so, and the hybrid hasn't tested any other charge. The valence-band top is the perfect cell's highest level, moved by r²SCAN's step from its k-point to the true top, and the gap of 2.1 eV is HSE06's by our DFT code.", "As the Fermi level rises through the gap, the defect's charge goes from +1 to 0. (+1/0) is shallow: no deeper state of its electron was found, and a hydrogen-like model with a calculated band mass of 0.22 free-electron masses binds it by roughly 0.034 eV. No negative state was found to be stable in the gap.", "Counting from the valence-band top, the study from r²SCAN's energies, in the same gap, has (+1/0) shallow, about 0.034 eV from the conduction-band bottom by a hydrogen-like model.", "At a charge of +1, it has 4 S at 2.53 Å, where Ag had 4 S at 2.53 Å.", "At a charge of −1 the extra electrons spread widely from each of the search's usual starting structures that settled in PBEsol, whose conduction band lies too low. So three distorted starting structures were relaxed again at a k-point where that band lies 0.45 eV higher. The lowest structure that kept those electrons localised was relaxed in r²SCAN at the usual k-point, and kept them there too."]}, "run_times": {"this_property": ["Our DFT code, r²SCAN single point (8 atoms, 4×4×4 k-mesh): 8 s on 4 vCPUs (AMD EPYC).", "Our DFT code, HSE06 single point with band energies (8 atoms, 5×5×5 k-mesh, bands at 1 k-point): 57 s on 16 vCPUs (AMD EPYC).", "Our DFT code, r²SCAN single point with band energies (8 atoms, 128 k-points, bands at 4 k-points): 10 s on 4 vCPUs (AMD EPYC).", "Our DFT code, r²SCAN DFPT Γ-point phonons, permittivity and Born charges with their ground state (8 atoms, 128 k-points, further k-points of its own for the field's response): 43 s on 16 vCPUs (AMD EPYC).", "pydefect, finite-size charge corrections, 11 runs: 2 to 3 s each on 4 vCPUs (AMD EPYC), summing to 30 s.", "Its runs, timed or not, include those on the perfect crystal, and the semilocal search for the defect's structures."]}}